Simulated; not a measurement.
{"formula": "Fr2KCdF6", "space_group": "Fm-3m", "property": "relaxed structure and formation energy", "method": {"name": "r²SCAN", "program": "dft", "known_error": "On oxides and halides in our tests, it missed measured formation enthalpies by 0.07 eV per atom and volumes by 1% on average."}, "notes": ["The values with spin–orbit coupling rest on a further run, with no atom moved and the spins started along c. All the others leave it out.", "The hull is built from a list of measured and predicted phases of these elements, in the same method. Most of those were relaxed by a learned potential and then loosely by DFT, which in a few left the potential's cell as it was.", "The states at the Fermi level are averaged over about 0.1 eV.", "The formation energy is relative to bcc Fr (a calculated form, as the solid has never been made), bcc K, hcp Cd and F₂ molecules.", "Nearly all the compounds of Fr from which the hull is built are copies of like elements' compounds, so a missing competing phase is likelier than usual.", "Francium has no stable isotope, so this crystal is radioactive.", "Without a U, r²SCAN can turn an insulating oxide or halide with moments into a metal.", "r²SCAN can give a metal moments that are too large, or that the real one lacks, and can choose the wrong order."], "caution": "Some of these results are doubtful; see the notes after them.", "values": {"formation_energy_eV_per_atom": -2.537, "energy_above_hull_meV_per_atom": 0, "band_gap_eV": 0.0, "states_at_fermi_level_per_eV_per_atom": 0.78, "unenhanced_sommerfeld_coefficient_mJ_per_K2_per_mol_of_atoms": 1.84, "density_g_per_cm3": 5.74, "volume_Å3_per_atom": 20.58, "magnetic_order": "ferromagnetic", "kind_of_order_is_decided_in_this_method": false, "net_moment_μB_per_formula_unit": 1.0, "formation_energy_with_spin_orbit_eV_per_atom": -2.537, "band_gap_with_spin_orbit_eV": 0.0, "states_at_fermi_level_with_spin_orbit_per_eV_per_atom": 0.79, "dimensions_of_bonding": 3, "is_polar": false, "nearest_neighbours_Å": {"Cd–F": 2.14, "K–F": 2.55, "Fr–F": 3.32}, "neighbours": {"Fr": "12 F at 3.32 Å [FrF₁₂ cuboctahedron]", "K": "6 F at 2.55 Å [KF₆ octahedron]", "Cd": "6 F at 2.14 Å [CdF₆ octahedron]", "F": "1 Cd at 2.14 Å, 1 K at 2.55 Å and 4 Fr at 3.32 Å"}, "lowest_mixture_of_other_formulas": [{"formula": "Fr4KCd3F12", "space_group": "Im-3m", "share_of_atoms": 0.667, "formation_energy_eV_per_atom": -2.612, "structure_is_by_analogy": true}, {"formula": "FrF2", "space_group": "I4/mmm", "share_of_atoms": 0.2, "formation_energy_eV_per_atom": -1.992, "structure_is_by_analogy": true}, {"formula": "KF", "space_group": "Fm-3m", "share_of_atoms": 0.133, "formation_energy_eV_per_atom": -2.929, "structure_is_from": "the Materials Project"}], "energy_above_that_mixture_meV_per_atom": -7}, "structure": {"cell": {"a": 9.372}, "sites": [["Fr", "8c", 0.25, 0.25, 0.25], ["K", "4a", 0, 0, 0], ["Cd", "4b", 0.5, 0.5, 0.5], ["F", "24e", 0.2718, 0, 0]], "relaxed_in": "r²SCAN", "before_relaxation": {"source": "a guess, made by putting other elements into another crystal's structure, with its cell estimated from like compounds, by learned potentials and a fit to DFT's volumes", "space_group": "I4/m", "cell": {"a": 6.647, "c": 9.416}, "sites": [["Fr", "4d", 0, 0.5, 0.25], ["K", "2a", 0, 0, 0], ["Cd", "2b", 0, 0, 0.5], ["F", "4e", 0, 0, 0.272], ["F", "8h", 0.262, 0.282, 0]]}}, "notes_on_the_results": {"notes": ["DFT reaches this structure both by itself and after a learned potential has taken the relaxation's first steps. No distortion of lower symmetry was looked for, except any that an order of spins or orbitals brings, so the crystal may be unstable against one.", "The crystal's relaxation began in space group I4/m with 10 atoms in the primitive cell, and ended within 0.03 Å of the higher symmetry of space group Fm-3m.", "Another structure of this formula, one built by analogy with a form of Cs₂KCdF₆, in space group I4/m, is level with the crystal, and has nearly the same volume.", "The magnetic order is undecided, since the lowest states are too close to rank with confidence.", "The Cd ions lie on a symmetry axis and, by a rough count from the net moment, may have their d level partly filled. Uniform strains that split it led to no clearly lower state, but no run started from a Jahn–Teller distortion that alternates from ion to ion. So r²SCAN could have missed a gap that needs such a distortion, or an order of the orbitals or charges."]}, "run_times": {"relaxation_and_ground_state": ["The learned potential PET-MAD, first guess at the structure, which DFT may not use (10 atoms): 10 s on 4 vCPUs (Intel Xeon).", "r²SCAN single point, 8 runs (10 atoms): from 11 s (5×5×5 k-mesh, light settings) to 49 s (128 k-points, spin-polarised, light settings) on 4 vCPUs, summing to 3.6 min.", "r²SCAN single point, 4 runs (spin-polarised, light settings): from 11 s (20 atoms, 64 k-points) to 65 s (40 atoms, 64 k-points) on 16 vCPUs (AMD EPYC), summing to 1.8 min.", "r²SCAN relaxation, 7 runs: from 18 s (10 atoms, 4×4×4 k-mesh, spin-polarised, 3 steps) to 1.9 min (20 atoms, 96 k-points, spin-polarised, 9 steps) on 16 vCPUs (AMD EPYC), summing to 7.0 min.", "r²SCAN single point with band energies, 2 runs (10 atoms, 432 k-points, spin-polarised): 22 s (bands at 10 k-points) and 27 s (bands at 149 k-points) on 16 vCPUs (AMD EPYC).", "r²SCAN single point with density of states (10 atoms, 5×5×5 k-mesh, 10×10×10 k-mesh for the density of states, spin-polarised): 41 s on 16 vCPUs (Intel Xeon).", "r²SCAN+SOC single point with density of states (10 atoms, 5×5×5 k-mesh, 10×10×10 k-mesh for the density of states): 88 s on 16 vCPUs (AMD EPYC).", "Together these used 3.4 vCPU-hours."]}}